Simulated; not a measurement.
{"formula": "La2Mg4CoPt", "space_group": "Amm2", "property": "magnetic ground state among collinear orders", "method": {"name": "r²SCAN", "program": "dft", "known_error": "On metals of V to Ni other than oxides and halides in our tests, it told rightly whether a magnet has a net moment or is an antiferromagnet in 82 of 96, made strong magnets' net moments 14% too large on average, and gave moments to 13 of 22 that have no magnetic order. Its competing phases and elements may have used any of our builds. Put on one zero, their energies agreed within 0.13 meV per atom in nine of ten, but about one magnetic run in fifty ended in another state."}, "notes": ["The moments are spins alone, and a site's is that within a sphere whose radius is about 0.4 of its atom's shortest bond.", "A label such as La1 counts that element's sites, in the structure's order.", "The values with spin–orbit coupling rest on a further run, with no atom moved and the spins started along c. All the others leave it out.", "Moments that are too large can reverse the polarisation's sign, as they do in iron.", "r²SCAN puts the magnetic metals Cr, Fe and Co too low in energy beside many of their compounds, so one that has been made can seem unstable, most of all where that element is among its competing phases.", "In our tests r²SCAN made most magnetic metals' net moments too large, a few by over half. A weak moment can be several times too large, and even a large one may not be real."], "caution": "Some of these results are doubtful; see the notes after them.", "values": {"magnetic_order": "ferromagnetic", "kind_of_order_is_decided_in_this_method": true, "net_moment_μB_per_formula_unit": 1.29, "magnetisation_T": 0.081, "site_moments_μB": {"La1": -0.09, "Co": 1.64}, "spin_polarisation_at_fermi_level_percent": -13, "with_spin_orbit": {"sizes_of_spin_moments_μB": {"Co": 1.64}, "net_spin_moment_μB_per_formula_unit": 1.29}, "without_it_on_the_same_k_points": {"sizes_of_spin_moments_μB": {"Co": 1.65}, "net_spin_moment_μB_per_formula_unit": 1.29}, "list_of_orders": [{"order": "parallel spins", "energy_meV_per_magnetic_atom": 0}, {"order": "spins opposed in none of the Co–Co pairs at 4.26 Å, none at 5.61 Å and half at 8.47 Å", "energy_meV_per_magnetic_atom": 7.9}, {"order": "spins opposed in none of the Co–Co pairs at 4.26 Å, none at 5.61 Å and all at 8.47 Å", "energy_meV_per_magnetic_atom": 18.8}, {"order": "spins opposed in none of the Co–Co pairs at 4.26 Å, all at 5.61 Å and none at 8.47 Å", "energy_meV_per_magnetic_atom": 26}, {"order": "spins opposed in all of the Co–Co pairs at 4.26 Å, half at 5.61 Å and all at 8.47 Å", "energy_meV_per_magnetic_atom": 73}]}, "structure": {"cell": {"a": 8.472, "b": 4.258, "c": 10.389}, "sites": [["La", "2a", 0, 0, 0], ["La", "2b", 0.5, 0, 0.1158], ["Mg", "4c", 0.1953, 0, 0.7133], ["Mg", "4c", 0.306, 0, 0.4], ["Co", "2a", 0, 0, 0.284], ["Pt", "2b", 0.5, 0, 0.8282]], "relaxed_in": "r²SCAN", "starting_structure": "a calculated one from the Open Quantum Materials Database"}, "ground_state": {"method": "r²SCAN", "program": "dft", "energy_above_hull_meV_per_atom": 60}, "notes_on_the_results": {"notes": ["By their coarse meshes of k-points, the list's energies can be several meV off.", "The polarisation is averaged over about 0.1 eV, and is negative since it favours the minority spin.", "This is the lowest state found from eight collinear starts. The list's distances and energies, per Co, are from rougher runs with fewer k-points, on the structure relaxed from parallel spins. With the two compared states relaxed and with the full k-points, the best other state of short period (spins opposed in none of the pairs at 4.26 Å, none at 5.61 Å and all at 8.47 Å) lies 13.3 meV per Co higher. An order that turns over less often, as with two layers up and two down, or unevenly, as with one spin in four, lies closer to parallel spins, at +6.0 meV per Co with the full k-points, but isn't counted as the best other state. The list leaves out further states, from +41 up."]}}